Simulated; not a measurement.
{"formula": "V(PO4)F", "space_group": "C2/c", "property": "surface energy and band edges", "of": {"face": "(1 1 0)", "termination": "half a plane of V, with O at 0.68 Å beneath it as cut"}, "method": {"name": "r²SCAN+U (U = 1 eV on V) on a slab, with HSE06 for the band edges that are marked so", "program": "dft", "known_error": "Magnets with a gap are untested, and on ten faces of other crystals ionisation energies were on average 0.8 eV too low in r²SCAN and 0.4 eV off in HSE06, and up to 1.7 and 1.1 too low. No slab in those tests had a U."}, "notes": ["The slab was started in the crystal's magnetic order, and no other was tried at the face.", "The band edges are the crystal's own, and leave out the face's states in the gap.", "The moments are sizes, for each element's outermost atoms, however deep those lie. Each is within a sphere whose radius is about 0.4 of its atom's shortest bond, so a change in that bond at the face changes the value by that alone.", "The cut leaves half of one plane on each side, and a face that ends in a whole plane can have very different values.", "The cut breaks 5.9 V–O (1.84 to 1.92 Å) and 2.9 V–F (1.94 Å) bonds per nm², for the two new faces together.", "The slab is bare and stoichiometric. A learned potential (PET-OMat) chose its cut and starting positions, from which r²SCAN+U relaxed it, with its middle held. A reconstruction may have been missed.", "The remaining notes are on the crystal's structure and ground state.", "r²SCAN+U can choose the wrong magnetic order, or give one to a crystal that really has none.", "A U can give moments to a compound with one d electron that really has none, as it does the metal SrVO₃, and VO₂, whose ions really pair."], "caution": "Some of these results are doubtful; see the notes after them.", "values": {"surface_energy_J_per_m2": 0.93, "ionisation_energy_eV": 8.49, "electron_affinity_eV": 7.24, "ionisation_energy_hse06_eV": 9.76, "electron_affinity_hse06_eV": 6.91, "gap_at_face_eV": 0.53, "filled_surface_states_above_valence_top_eV": 0.73, "tensile_surface_stress_averaged_over_directions_N_per_m": -1.4, "outer_atoms_move_out_from_slab_middle_A": {"V": -1.65}, "moment_within_spheres_of_topmost_atoms_μB": {"V": 0.8}, "their_moment_within_spheres_in_the_crystal_μB": {"V": 0.82}}, "structure": {"cell": {"a": 7.175, "b": 7.159, "c": 7.151, "beta": 118.05}, "sites": [["V", "4c", 0.25, 0.25, 0], ["P", "4e", 0, 0.1225, 0.25], ["O", "8f", 0.1044, 0.2525, 0.1537], ["O", "8f", 0.1705, 0.0069, 0.426], ["F", "4e", 0, 0.6663, 0.25]], "relaxed_in": "r²SCAN+U (U = 1 eV on V)", "starting_structure": "a calculated one from the Materials Project", "slab": {"atoms": 140, "thickness_A": 23.7, "surface_cell": {"a": 7.15, "b": 10.14, "gamma": 70.6}}}, "ground_state": {"method": "r²SCAN+U", "program": "dft", "energy_above_hull_meV_per_atom": 0, "magnetic_order": "ferromagnetic", "kind_of_order_is_decided_in_this_method": false}, "notes_on_the_results": {"notes": ["Relaxing moves V atoms by up to 2.2 Å, so the values are of a face that has rearranged, and may no longer end as it was cut.", "In HSE06 the crystal and the slab may have their open shells in different states, so its band edges are less sure.", "In the slab's middle, the orbitals that have a U started from the crystal's own filling. Near its faces they went on from a thinner slab's, which had started from that too. The free atoms were slightly shaken. Some or all of the outer V ions ended in another filling than the crystal's. The outer ions' other fillings weren't searched, and one may lie lower.", "The remaining notes are on the crystal's structure and ground state.", "The magnetic order is undecided, since the lowest states are too close to rank with confidence.", "The gap depends on the order: in r²SCAN+U and on the same k-points, another state, with opposed spins and no net moment, has a gap that is 0.11 eV wider."]}, "run_times": {"this_property": ["The learned potential PET-OMat, first guess at the structure, which DFT may not use (14 atoms): 11 s on 4 vCPUs (AMD EPYC).", "The learned potential PET-OMat, screening and relaxations of candidate slabs, 4 runs: from 1.8 min (at most 96 atoms, 1 face) to 12 min (at most 96 atoms, 14 faces) on 16 vCPUs (AMD EPYC), summing to 23 min.", "r²SCAN+U relaxation in a fixed cell, 11 runs (spin-polarised): from 11 s (14 atoms, 64 k-points, 5 steps) to 18 min (140 atoms, 12 k-points, cell with vacuum, 8 steps) on 16 vCPUs, summing to 45 min.", "r²SCAN+U single point, 2 runs (14 atoms, spin-polarised): 24 s (72 k-points) and 26 s (64 k-points) on 4 vCPUs (Intel Xeon).", "r²SCAN+U single point, 14 runs (spin-polarised): from 8 s (14 atoms, 192 k-points) to 6.7 min (140 atoms, 12 k-points, cell with vacuum) on 16 vCPUs, summing to 23 min.", "r²SCAN+U single point with band energies, 3 runs (spin-polarised, cell with vacuum): from 2.2 min (84 atoms, 18 k-points, bands at 22 k-points) to 9.3 min (140 atoms, 12 k-points, bands at 17 k-points) on 16 vCPUs, summing to 18 min.", "r²SCAN+U single point with band energies (14 atoms, 45 k-points, bands at 1 k-point, spin-polarised): 14 s on 4 vCPUs (Intel Xeon).", "HSE06 single point with band energies (14 atoms, 45 k-points, bands at 4 k-points, spin-polarised): 20 s on 16 vCPUs (AMD EPYC).", "HSE06 single point, 2 runs (spin-polarised, cell with vacuum): 70 min (42 atoms, 12 k-points) and 79 min (56 atoms, 8 k-points) on 16 vCPUs.", "HSE06 single point (84 atoms, 6 k-points, spin-polarised, cell with vacuum): 3.6 h on 32 vCPUs (Intel Xeon).", "Together these used 184 vCPU-hours.", "These runs were for 3 cuts of its faces together."]}}